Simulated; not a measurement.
{"formula": "FrBaSbS4", "space_group": "P2_1/m", "property": "lattice thermal conductivity", "of": {"temperature_K": 300}, "method": {"name": "the phonons' Boltzmann equation with three-phonon, four-phonon and isotope scattering, and wave-like tunnelling between branches, on forces from r²SCAN+rVV10", "program": "The DFT code, phono3py 4.13 and FourPhonon 1.3, with our own scripts for the force constants", "known_error": "In our tests near 300 K, some in PBEsol, crystals that were too anharmonic for this method or had imaginary modes came out at 0.3 to 4 times the measured value."}, "notes": ["The crystal is taken as perfectly ordered, and any mixing of its elements on one kind of site, as in a solid solution, would usually lower the conductivity, and greatly if their masses differ widely.", "An element's sites are numbered in the order in which the structure lists them.", "Fr is taken as one isotope, and the defects that radioactive decay leaves in a real crystal, which lower its conductivity, are left out.", "Wavevectors q are in the reciprocal axes of the conventional cell.", "The vibrations are calculated without spin–orbit coupling, which can shift them with such heavy atoms.", "The remaining notes are on the crystal's structure and ground state.", "Nearly all the compounds of Fr from which the hull is built are copies of like elements' compounds, so a missing competing phase is likelier than usual.", "The gap in r²SCAN+rVV10 is typically 20 to 30% too narrow, by our tests."], "caution": "Some of these results are doubtful; see the notes after them.", "values": {"conductivity_W_per_m_K": null}, "structure": {"cell": {"a": 7.105, "b": 7.119, "c": 9.741, "beta": 108.53}, "sites": [["Fr", "2e", 0.2066, 0.25, 0.4274], ["Ba", "2e", 0.2685, 0.25, 0.9544], ["Sb", "2e", 0.6961, 0.25, 0.8077], ["S", "2e", 0.879, 0.25, 0.0554], ["S", "2e", 0.9012, 0.25, 0.6634], ["S", "4f", 0.5152, 0.0097, 0.2333]], "relaxed_in": "r²SCAN+rVV10", "starting_structure": "a guess, made by putting other elements into another crystal's structure, with its cell estimated from like compounds, by learned potentials and a fit to DFT's volumes"}, "ground_state": {"method": "r²SCAN+rVV10", "program": "dft", "energy_above_hull_meV_per_atom": 0, "magnetic_order": "none"}, "notes_on_the_results": {"notes": ["The conductivity isn't settled, since at 300 K the calculated widths of its phonons are on average 14.3% of their frequencies, and we trust this perturbation theory only up to 8%. Without four-phonon scattering, whose calculated rates are unsure once they are so high, the mean width would be 6.7%. The fitted force constants give no imaginary phonon.", "The solution itself came to 0.29 W/(m K), as a mean over directions. That and the figures below may be far off, and count as no values. In our tests, crystals that were too anharmonic mostly came out at 0.4 to 0.9 times their measured conductivities, but CuI at 4 times. The force constants were fitted to the forces in 100 randomly displaced supercells, with Born charges found by perturbation theory with r²SCAN.", "By direction, the solution came to 0.28 W/(m K) along a, 0.33 along b and 0.25 along c.", "The heat capacity is 1.16 MJ/(m³ K). In displacements as large as classical thermal motion's, the cubic forces are 20% of the harmonic ones. The strongest bonds set that figure, which says little of a loosely held atom. Over all the modes, most of which carry little heat, the phonons' widths are on average 14.3% of their frequencies, and would be 6.7% without four-phonon scattering. Four-phonon collisions make 35% of the scattering of those that carry the heat.", "Half of the heat is carried by phonons below 25 cm⁻¹, and nine tenths below 204, in a spectrum that reaches 412 and whose widest gap runs from 224 to 368. Half is carried by free paths of over 2.1 nm, in modes that hold 1.9% of the heat capacity. Half is carried by phonons that are faster than 1.2 km/s, and half by those that live longer than 1.8 ps. These medians follow whichever modes still carry the heat, so more scattering can raise them.", "By frequency, in steps of 50 cm⁻¹ from zero, the shares of the heat are 68, 9, 6, 7, 4, 0, 0 and 5%, with 2% above 400. By branch, counted from the lowest at each wavevector, the first 6 carry 24, 20, 11, 4, 3 and 2%, and the other 36 together 37%.", "These are the 8 modes with the largest shares of the heat on this mesh of 567 wavevectors, each with its number of equivalent wavevectors, its frequency, speed and lifetime, and their joint share: branch 1 at q = (1/9, 0, −1/7), ×2, 6 cm⁻¹, 1.8 km/s, 41 ps, 4.7%; branch 2 at q = (1/9, 0, 0), ×2, 8 cm⁻¹, 2.4 km/s, 9.3 ps, 1.9%; branch 2 at q = (0, 1/9, 0), ×2, 7 cm⁻¹, 1.5 km/s, 22 ps, 1.8%; branch 2 at q = (0, 0, 1/7), ×2, 7 cm⁻¹, 2.1 km/s, 11 ps, 1.7%; branch 2 at q = (1/9, 0, 1/7), ×2, 9 cm⁻¹, 1.6 km/s, 24 ps, 1.7%; branch 3 at q = (0, 1/9, 1/7), ×4, 19 cm⁻¹, 2.5 km/s, 3.9 ps, 1.5%; branch 3 at q = (1/9, 0, 0), ×2, 11 cm⁻¹, 2.6 km/s, 6.0 ps, 1.5%; branch 1 at q = (1/9, 1/9, −1/7), ×4, 8 cm⁻¹, 1.4 km/s, 12 ps, 1.4%. The modes nearest Γ also stand for the longer waves that the mesh misses, so their shares, and those of the lowest frequencies, depend on the mesh. The four-phonon rates are sampled at random, so the lifetime and share of a mode that is scattered mostly that way can be far off.", "It would be 55% higher without four-phonon scattering, 1% higher with one isotope of each element, and the same by relaxation times, which treat every collision as resisting the flow. Tunnelling between modes gives 44% of it, or 0.13 W/(m K), which is left out of the shares of the heat above. Our own correction for the longest sound waves, which phono3py's mesh samples poorly, gives 6% of the conductivity. In grains of 100 nm, whose walls scatter every phonon, it is 0.27 W/(m K), or 93% as much. That includes 0.13 W/(m K) of tunnelling, which was calculated again with the walls' scattering added to the modes' widths. Of the heat in those grains, tunnelling aside, half is carried below 29 cm⁻¹ and nine tenths below 205, and the lowest three branches carry 51%. With tunnelling, the conductivity within such a grain is 0.27 W/(m K) along a, 0.33 along b and 0.23 along c. Tunnelling isn't calculated again for the mean values without four-phonon scattering and with one isotope of each element, but is held at 0.13 W/(m K).", "By the fitted force constants, the lowest optical mode at Γ is 21 cm⁻¹, moving the atoms mostly along b, with 52% of its kinetic energy on S (39% on S1 and 12% on S3) and 40% on Ba; and the lowest mode of the waves that double the cell, at q = (1/2, 0, 1/2), is 10 cm⁻¹, with 49% of its kinetic energy on Fr, 19% on Sb, 17% on S and 14% on Ba. Under 40 cm⁻¹ the fit can be off by tens of cm⁻¹, and can hide a weak instability. A mode can be low because its atoms are heavy, so these shares needn't show which atom is held most loosely.", "At 300 K its phonons are strongly damped. Heat then also shifts their frequencies, which is left out, and can change the value by a third or more.", "In its harmonic spectrum, by frozen waves, a mode at Γ or on the zone's boundary is too soft, beside the calculation's noise, to be sure of its frequency or that it's real."]}, "run_times": {"this_property": ["Drawing of randomly displaced supercells: 2 s on 4 vCPUs (AMD EPYC).", "r²SCAN+rVV10 single point, 104 runs: from 45 s (42 atoms, 2×2×2 k-mesh) to 5.3 min (70 atoms, 4 k-points) on 16 vCPUs, summing to 3.4 h.", "r²SCAN DFPT permittivity and Born charges with their ground state (14 atoms, 36 k-points, 432-point k-mesh for the field's response in a reduced basis): 12 min on 16 vCPUs (Intel Xeon).", "phono3py and FourPhonon, phonon Boltzmann transport with three-phonon scattering and randomly sampled four-phonon processes, after a fit of force constants to given forces (14 atoms, 567 three-phonon q-points): 4.3 min on 16 vCPUs (AMD EPYC).", "Together these used 59 vCPU-hours."]}}